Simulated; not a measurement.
{"formula": "Hf2RhCu3", "space_group": "P4mm", "property": "relaxed structure and formation energy", "method": {"name": "r²SCAN", "program": "dft", "known_error": "On alloys and other crystals with few anions or none in our tests, it missed measured formation enthalpies by 0.05 eV per atom and volumes by 1.5% on average. Its competing phases and elements may have used any of our builds. Put on one zero, their energies agreed within 0.13 meV per atom in nine of ten, but about one magnetic run in fifty ended in another state."}, "notes": ["A learned potential took the relaxation's first steps, and DFT finished it. No distortion of lower symmetry was looked for, except any that an order of spins or orbitals brings, so the crystal may be unstable against one.", "The values with spin–orbit coupling rest on a further run, with no atom moved. All the others leave it out.", "The hull is built from a list of measured and predicted phases of these elements, in the same method. Most of those were relaxed by a learned potential and then loosely by DFT, which in a few left the potential's cell as it was.", "In our tests the cohesive energies of 22 transition metals missed by 0.4 eV per atom on average, and a compound carries its elements' errors in proportion.", "The states at the Fermi level are averaged over about 0.1 eV.", "A label such as Hf1 counts that element's sites, in the structure's order.", "The formation energy is relative to hcp Hf, fcc Rh and fcc Cu.", "Our list of phases has no other structure of this formula, so none was compared."], "structure": {"cell": {"a": 3.323, "c": 8.265}, "sites": [["Hf", "1a", 0, 0, 0], ["Hf", "1b", 0.5, 0.5, 0.4973], ["Rh", "1a", 0, 0, 0.333], ["Cu", "1a", 0, 0, 0.6787], ["Cu", "1b", 0.5, 0.5, 0.1615], ["Cu", "1b", 0.5, 0.5, 0.8283]], "relaxed_in": "r²SCAN", "before_relaxation": {"source": "a calculated one from the Open Quantum Materials Database", "space_group": "P4mm", "cell": {"a": 3.338, "c": 8.293}, "sites": [["Hf", "1a", 0, 0, 0], ["Hf", "1b", 0.5, 0.5, 0.4958], ["Rh", "1a", 0, 0, 0.334], ["Cu", "1a", 0, 0, 0.6775], ["Cu", "1b", 0.5, 0.5, 0.1612], ["Cu", "1b", 0.5, 0.5, 0.828]]}}, "values": {"formation_energy_eV_per_atom": -0.368, "energy_above_hull_meV_per_atom": 62, "cohesive_energy_eV_per_atom": 5.34, "band_gap_eV": 0.0, "states_at_fermi_level_per_eV_per_atom": 0.41, "unenhanced_sommerfeld_coefficient_mJ_per_K2_per_mol_of_atoms": 0.96, "density_g_per_cm3": 11.84, "volume_Å3_per_atom": 15.21, "magnetic_order": "none", "formation_energy_with_spin_orbit_eV_per_atom": -0.372, "band_gap_with_spin_orbit_eV": 0.0, "states_at_fermi_level_with_spin_orbit_per_eV_per_atom": 0.41, "dimensions_of_bonding": 3, "is_polar": true, "nearest_neighbours_Å": {"Cu–Cu": 2.66, "Hf–Cu": 2.66, "Hf–Rh": 2.71}, "neighbours": {"Hf1": "9 Cu (1 at 2.66, 4 at 2.70 and 4 at 2.74 Å), 1 Rh at 2.75 Å and 4 Hf at 3.32 Å", "Hf2": "4 Rh at 2.71 Å, 6 Cu (1 at 2.74, 1 at 2.78 and 4 at 2.79 Å) and 4 Hf at 3.32 Å", "Rh": "5 Hf (4 at 2.71 and 1 at 2.75 Å) and 5 Cu (4 at 2.74 and 1 at 2.86 Å)", "Cu1": "4 Cu at 2.66 Å, 5 Hf (1 at 2.66 and 4 at 2.79 Å) and 1 Rh at 2.86 Å", "Cu2": "5 Hf (4 at 2.70 and 1 at 2.78 Å), 4 Rh at 2.74 Å and 1 Cu at 2.75 Å", "Cu3": "5 Cu (4 at 2.66 and 1 at 2.75 Å) and 5 Hf at 2.74 Å"}, "shortest_distances_of_other_pairs_Å": {"Rh–Rh": 3.32}, "lowest_mixture_of_other_formulas": [{"formula": "Hf2Cu7", "space_group": "C2/m", "share_of_atoms": 0.569, "formation_energy_eV_per_atom": -0.168, "structure_is_by_analogy": true}, {"formula": "HfRh", "space_group": "Cmcm", "share_of_atoms": 0.333, "formation_energy_eV_per_atom": -0.946, "structure_is_by_analogy": true}, {"formula": "Hf7Cu10", "space_group": "Cmce", "share_of_atoms": 0.098, "formation_energy_eV_per_atom": -0.19, "structure_is_from": "the Materials Project"}], "energy_above_that_mixture_meV_per_atom": 62}, "notes_on_the_results": {"notes": ["No lower state came from starting with parallel or opposed spins. The first, coarse run had moments, which died in the relaxation."]}, "run_times": {"relaxation_and_ground_state": ["The learned potential PET-MAD, first guess at the structure, which DFT may not use (6 atoms): 10 s on 4 vCPUs (Intel Xeon).", "r²SCAN single point, 11 runs: from 9 s (6 atoms, 384 k-points, light settings) to 44 s (12 atoms, 256 k-points, spin-polarised, light settings) on 4 vCPUs (AMD EPYC), summing to 3.6 min.", "r²SCAN single point (12 atoms, 256 k-points, spin-polarised, light settings): 25 s on 16 vCPUs (AMD EPYC).", "r²SCAN relaxation, 2 runs (6 atoms, 384 k-points, spin-polarised): 52 s (6 steps) and 57 s (7 steps) on 4 vCPUs (AMD EPYC).", "r²SCAN single point with band energies (6 atoms, 486 k-points, bands at 234 k-points): 25 s on 4 vCPUs (AMD EPYC).", "r²SCAN single point with density of states (6 atoms, 216 k-points, 1,728-point k-mesh for the density of states): 18 s on 4 vCPUs (AMD EPYC).", "r²SCAN+SOC single point with density of states (6 atoms, 216 k-points, 1,728-point k-mesh for the density of states): 21 s on 16 vCPUs (AMD EPYC).", "Together these used 38 vCPU-minutes."]}}